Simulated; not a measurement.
{"formula": "In3Cr2Br9", "space_group": "P3m1", "property": "relaxed structure and formation energy", "method": {"name": "r²SCAN+U+rVV10 (U = 1 eV on Cr)", "program": "dft", "known_error": "On oxides and halides with a U in our tests, it missed measured formation enthalpies by 0.03 eV per atom and volumes by 2% on average. Its competing phases and elements may have used any of our builds. Put on one zero, their energies agreed within 0.13 meV per atom in nine of ten, but about one magnetic run in fifty ended in another state."}, "notes": ["The hull is built from a list of measured and predicted phases of these elements, in the same method. Most of those were relaxed by a learned potential and then loosely by DFT, which in a few left the potential's cell as it was.", "The energies of the metals with a U, and of O₂, F₂ and Cl₂, each have a shift that is fitted to measured formation enthalpies.", "A label such as In1 counts that element's sites, in the structure's order.", "The formation energy is relative to fcc In, Cr's fitted energy and solid Br₂.", "In our tests on five chlorides and bromides, the gap in r²SCAN with a U was up to 1.5 eV too narrow.", "r²SCAN+U+rVV10 can choose the wrong magnetic order, or give one to a crystal that really has none."], "caution": "Some of these results are doubtful; see the notes after them.", "structure": {"cell": {"a": 7.222, "c": 18.107}, "sites": [["In", "1a", 0, 0, 0], ["In", "1a", 0, 0, 0.3906], ["In", "1b", "1/3", "2/3", 0.4995], ["In", "1b", "1/3", "2/3", 0.8908], ["In", "1c", "2/3", "1/3", 0.1742], ["In", "1c", "2/3", "1/3", 0.6741], ["Cr", "1a", 0, 0, 0.6109], ["Cr", "1a", 0, 0, 0.7892], ["Cr", "1b", "1/3", "2/3", 0.1116], ["Cr", "1b", "1/3", "2/3", 0.2881], ["Br", "3d", 0.1591, 0.8409, 0.6993], ["Br", "3d", 0.1735, 0.8265, 0.1991], ["Br", "3d", 0.496, 0.504, 0.035], ["Br", "3d", 0.4958, 0.5042, 0.3639], ["Br", "3d", 0.8371, 0.1629, 0.5347], ["Br", "3d", 0.8373, 0.1627, 0.8645]], "relaxed_in": "r²SCAN+U+rVV10 (U = 1 eV on Cr)", "before_relaxation": {"source": "a guess, made by putting other elements into another crystal's structure, and relaxing or resizing it with learned potentials", "space_group": "P6_3/m", "cell": {"a": 7.403, "c": 18.351}, "sites": [["In", "2a", 0, 0, 0.25], ["In", "4f", "1/3", "2/3", 0.0443], ["Cr", "4f", "1/3", "2/3", 0.6625], ["Br", "6h", 0.4947, 0.0234, 0.25], ["Br", "12i", 0.1623, 0.3471, 0.5881]]}}, "values": {"formation_energy_eV_per_atom": -0.877, "energy_above_hull_meV_per_atom": 37, "band_gap_eV": 1.38, "gap_is_direct": true, "least_direct_gap_eV": 1.38, "density_g_per_cm3": 4.74, "volume_Å3_per_atom": 29.21, "magnetic_order": "ferrimagnetic", "kind_of_order_is_decided_in_this_method": false, "net_moment_μB_per_formula_unit": 3.0, "dimensions_of_bonding": 3, "is_polar": true, "nearest_neighbours_Å": {"Cr–Br": 2.45, "In–Br": 3.19}, "neighbours": {"In1 and In3": "9 Br (3 at 3.19 and 6 at 3.67 Å) [3 more Br at 4.21 to 4.22 Å]", "In2, In4, In5 and In6": "9 Br at 3.30 to 3.64 Å [3 more Br at 4.05 to 4.10 Å]", "Cr1, Cr2, Cr3 and Cr4": "6 Br at 2.45 to 2.57 Å [CrBr₆ octahedron, angles 84 to 92°]", "Br1 and Br2": "2 Cr at 2.55 to 2.57 Å (77 to 78° apart) and 2 In at 3.64 Å", "Br3 and Br5": "1 Cr at 2.46 Å and 4 In at 3.30 to 3.67 Å", "Br4 and Br6": "1 Cr at 2.45 Å and 3 In (1 at 3.19 and 2 at 3.64 Å)"}, "shortest_distances_of_other_pairs_Å": {"Cr–Cr": 3.2, "In–Cr": 3.82}, "lowest_mixture_of_other_formulas": [{"formula": "CrBr2", "space_group": "C2/m", "share_of_atoms": 0.429, "formation_energy_eV_per_atom": -0.964, "structure_is_from": "the Materials Project"}, {"formula": "In7Br9", "space_group": "Pa-3", "share_of_atoms": 0.381, "formation_energy_eV_per_atom": -0.812, "structure_is_from": "the Materials Project"}, {"formula": "InBr3", "space_group": "C2/m", "share_of_atoms": 0.191, "formation_energy_eV_per_atom": -1.007, "structure_is_from": "the Materials Project"}], "energy_above_that_mixture_meV_per_atom": 37}, "notes_on_the_results": {"notes": ["DFT reaches this structure both by itself and after a learned potential has taken the relaxation's first steps. No distortion of lower symmetry was looked for, except any that an order of spins or orbitals brings, so the crystal may be unstable against one.", "The crystal's structure is within 0.1 Å of space group P6_3mc.", "The crystal's relaxation began in space group P6_3/m with 28 atoms in the primitive cell, and didn't keep that symmetry.", "Through their 9 Br, In1 and In3 each share faces with 3 In and 1 Cr, edges with 3 In and 3 Cr, and corners with 6 In. Through their 9 Br, In2 and In4 each share faces with 3 In and 1 Cr, edges with 3 Cr, and corners with 9 In. Through their 9 Br, In5 and In6 each share faces with 3 Cr, edges with 3 In and 3 Cr, and corners with 9 In. Through their 6 Br, Cr1 and Cr3 each share faces with 4 In and 1 Cr, and edges with 3 In. Through their 6 Br, Cr2 and Cr4 each share faces with 1 In and 1 Cr, and edges with 6 In.", "Another structure of this formula, one built by analogy with a form of K₃Mo₂Br₉, in space group P6_3/m, lies 1 meV per atom above the crystal, which counts as a tie, and has nearly the same volume.", "The magnetic order is undecided, since the lowest states are too close to rank with confidence.", "Occupations of the d shells' natural orbitals, out of 1 for each spin, with U = 1 eV on Cr: Cr4, majority 0.99 × 3, 0.42 × 2 and minority 0.26 × 2, 0.08 × 3; Cr1, majority 0.99 × 3, 0.43 × 2 and minority 0.26 × 2, 0.08 × 3; Cr2, majority 0.99 × 3, 0.43 × 2 and minority 0.26 × 2, 0.08 × 3; Cr3, majority 0.99 × 3, 0.42 × 2 and minority 0.26 × 2, 0.08 × 3.", "The band gap is direct, at M. Both edges of the gap belong to the majority spin."]}, "run_times": {"relaxation_and_ground_state": ["The learned potential PET-OMat, first guess at the structure, which DFT may not use (28 atoms): 17 s on 4 vCPUs (Intel Xeon).", "r²SCAN+U+rVV10 single point, 16 runs (spin-polarised): from 5 s (28 atoms, 18 k-points, light settings) to 57 s (56 atoms, 16 k-points, light settings) on 16 vCPUs, summing to 5.6 min.", "r²SCAN+U+rVV10 single point (28 atoms, 18 k-points, light settings): 30 s on 4 vCPUs (Intel Xeon).", "r²SCAN+U+rVV10 relaxation, 7 runs (spin-polarised): from 30 s (28 atoms, 18 k-points, 10 steps) to 3.2 min (28 atoms, 32 k-points, 14 steps) on 16 vCPUs, summing to 8.1 min.", "r²SCAN+U+rVV10 single point with band energies, 2 runs (28 atoms, 50 k-points, spin-polarised): 45 s (bands at 42 k-points) and 94 s (bands at 39 k-points) on 16 vCPUs.", "Together these used 4.3 vCPU-hours."]}}